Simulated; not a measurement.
{"formula": "CoTi3S6", "space_group": "P6_322", "property": "band gap", "method": {"name": "HSE06, without phonons or spin–orbit coupling", "program": "dft", "known_error": "In our tests HSE06 and r²SCAN disagreed on which magnets are half-metals, as on Co₂MnSi and Co₂FeSi, and we have no test of one spin's gap against measurement."}, "notes": ["HSE06 exaggerates a metal's splitting of the spins, and can make a half-metal of one that really has no such gap, or no moments.", "The calculation keeps the crystal's symmetry, so it could miss a gap that needs orbitals or charges to order, or atoms to pair.", "The remaining notes are on the crystal's structure and ground state.", "Without a U, r²SCAN can turn an insulating sulfide or selenide with moments into a metal, as r²SCAN did GaV₄S₈ in our tests, though most such metals had no gap in HSE06 either.", "r²SCAN can give a metal moments that are too large, or that the real one lacks, and can choose the wrong order."], "caution": "The crystal's structure or ground state is in some doubt; see the notes after the results.", "structure": {"cell": {"a": 5.799, "c": 11.846}, "sites": [["Co", "2c", "1/3", "2/3", 0.25], ["Ti", "2a", 0, 0, 0], ["Ti", "4f", "1/3", "2/3", 0.5042], ["S", "12i", 0.0077, 0.3385, 0.1267]], "relaxed_in": "r²SCAN", "starting_structure": "a calculated one from the Alexandria database"}, "values": {"band_gap_eV": 0.0, "gap_of_one_spin_eV": 1.26}, "measured": ["Measured on Co0.3333TiS2 (alloy): band gap 0 eV (a metal, no gap)."], "ground_state": {"method": "r²SCAN", "program": "dft", "energy_above_hull_meV_per_atom": 85, "band_gap_eV": 0.0, "magnetic_order": "ferrimagnetic"}, "notes_on_the_results": {"notes": ["It is a half-metal in HSE06: the majority spin has a gap of 1.26 eV, with the Fermi level about 0.6 eV above the gap's lower edge.", "In r²SCAN it is a half-metal too.", "The remaining notes are on the crystal's structure and ground state.", "The crystal lies 85 meV per atom above another structure of this formula, one built by analogy with a form of NiTi₃S₆, in space group P-31c."]}, "run_times": {"this_property": ["HSE06 single point with band energies (20 atoms, 75 k-points, bands at 7 k-points, spin-polarised): 5.7 min on 16 vCPUs (Intel Xeon).", "HSE06 single point with band energies (20 atoms, 75 k-points, bands at 7 k-points, spin-polarised): 2.6 min on 32 vCPUs (Intel Xeon).", "PBEsol+U single point, 2 runs (20 atoms, 18 k-points, spin-polarised): 19 to 26 s each on 4 vCPUs (Intel Xeon).", "PBEsol+U search for the lowest filling of the orbitals (20 atoms, 18 k-points, spin-polarised, light settings): 2.5 min on 4 vCPUs (Intel Xeon).", "Together these used 3.2 vCPU-hours."]}}